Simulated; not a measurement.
{"material": "PbHfO₃/BaHf₀.₇₅Sn₀.₂₅O₃ on BaHf₀.₇₅Sn₀.₂₅O₃(001)", "family": "junctions of perovskite oxides", "design": {"substrate": "BaHf0.75Sn0.25O3", "face": "001", "first": "PbHfO3", "second": "BaHf0.75Sn0.25O3"}, "junction": "PbHfO₃/BaHf₀.₇₅Sn₀.₂₅O₃ on BaHf₀.₇₅Sn₀.₂₅O₃(001)", "structure": "perovskite", "substrate": "BaHf₀.₇₅Sn₀.₂₅O₃", "face": "(001)", "method": {"program": "dft", "version": "0.2.0 for most permittivities and relaxations of superlattices", "settings": "PAW at 520 eV. Each layer is relaxed in r²SCAN as a strained bulk crystal. Its band edges are those of a dielectric-dependent hybrid, which is PBE0 with its share of exact exchange set once to the inverse of the layer's electronic permittivity in r²SCAN. r²SCAN adds the shifts from a finer k-mesh and from spin–orbit coupling. The potentials at the atoms of an r²SCAN superlattice line up the two layers, whose middles are held while the interfaces relax, and the barriers are the mean of its two interfaces'."}, "check_against_measurements": {"summary": "The barrier for holes was compared with five measured junctions (Schafranek et al., 2011; Treske et al., 2015; Baniecki et al., 2017; Kim et al., 2019; Hoffmann et al., 2026), which are too few for a verdict. Two of the five are photoemission values that their authors think 0.3 and 0.4 eV too small, and two more junctions were left out since laboratories disagree. Its mean error was 0.58 eV in a value, more than the measured values' mean size of 0.34 eV, and 0.43 eV in a change between two junctions, which beats predicting no change (0.73 eV) only through one of the five. Two barriers calculated as 1.1 eV were measured as 0.16 and 0.30 eV, and one calculated as −0.54 eV as 0.15 eV. HSE06, which hadn't been chosen beforehand, did better on the same five, with 0.37 eV in a value and 0.16 eV in a change. The barrier for electrons did worse than predicting no change, with a mean error of 1.2 eV on six junctions, whose values were derived from valence offsets and gaps, or from tunnelling fits that their authors call underestimates (Kim et al., 2017 and 2019; Cho et al., 2021). Alloys and the gaps are unchecked.", "properties": {"barrier for holes": {"bar": "missed, with too few cases, an error in a change of 0.43 eV, against a bar of 0.35 and 0.73 for predicting no change, and an error in a value of 0.58 eV, against a bar of 0.17", "least_change_taken_as_resolved": "0.75 eV"}}, "failed": {"barrier for electrons": "an error in a change of 0.83 eV, against a bar of 0.13 and 0.27 for predicting no change"}}, "warnings": "An alloy is one small ordered cell, the interfaces are undoped, and the atoms don't vibrate. Whether a layer could be grown, or would relax its strain, separate or take another structure, is untested. Each bulk layer keeps a centre of inversion, so a ferroelectric is calculated unpolarised. The superlattice's free planes can polarise. In five junctions with a titanate, barring their moves in the plane changed the r²SCAN line-up by up to 0.05 eV. Relaxed in the DFT code's r²SCAN, eleven alloys' lattice constants lay from 0.1% below to 0.8% above the interpolated ones, so an alloy's strains can be out by that much. Two B cations in equal amounts are in rock-salt order, whose gap may be far from a random alloy's. The layers share an AO plane at one interface and a BO₂ plane at the other, and the barriers are the mean of the two. Those planes leave no charge even where the cations' valences differ, so any electron gas is left out.", "definitions": "The barrier for electrons is the second layer's conduction edge less the first's, and that for holes is the first's valence edge less the second's. Of the four methods, the last is the result, and the only one that the check against measurements speaks of. The substrate only sets the lattice in the plane. Strain is positive under tension, against a lattice that in an alloy is interpolated linearly between calculated ones.", "barriers_from_the_first_layer_into_the_second_eV": {"r²SCAN": {"electrons": 1.229, "holes": 0.519}, "HSE06": {"electrons": 1.382, "holes": 0.813}, "dielectric-dependent hybrid": {"electrons": 1.55, "holes": 1.092}, "that hybrid with spin–orbit coupling": {"electrons": 1.861, "holes": 1.084}}, "calculated_alignment": "straddling (type I)", "layers": [{"material": "PbHfO₃", "is_an_ordered_model_of_an_alloy": false, "strains_along_the_cell_vectors_in_the_plane_percent": [1.32, 1.32], "principal_strains_in_the_plane_percent": [1.32, 1.32], "strain_along_the_growth_percent": -1.2, "mean_bonds_A": {"Hf–O": 2.097}, "mean_B_O_B_angles_degrees": {"in the plane": 161.5, "across the plane": 157.4}, "electronic_permittivity_r2scan": 5.75, "share_of_exact_exchange": 0.174, "orbitals_of_the_edges_r2scan": {"valence": {"O 2p": 0.773, "Pb 6s": 0.215, "Pb 6p": 0.008}, "conduction": {"O 2s": 0.142, "O 2p": 0.035, "Hf 5s": 0.01, "Hf 5d": 0.042, "Pb 6p": 0.768}}, "gap_eV": {"r²SCAN": 2.65, "HSE06": 3.215, "dielectric-dependent hybrid": 3.372, "that hybrid with spin–orbit coupling": 3.042}, "structure_before_relaxing_A": {"symbols": ["O", "O", "O", "O", "O", "O", "O", "O", "O", "O", "O", "O", "Hf", "Hf", "Hf", "Hf", "Pb", "Pb", "Pb", "Pb"], "cell": [[5.891, 0.0, 0.0], [0.0, 5.891, 0.0], [0.0, 0.0, 8.15735]], "positions": [[1.325475, 1.620025, -0.20394], [4.270975, 1.325475, 0.20394], [1.620025, 4.565525, -0.20394], [4.565525, 4.270975, 0.20394], [0.294541, 0.0, 2.039337], [2.650959, 2.9455, 2.039337], [1.325475, 1.620025, 4.282614], [4.270975, 1.325475, 3.874735], [1.620025, 4.565525, 4.282614], [4.565525, 4.270975, 3.874735], [-0.294541, 0.0, 6.118012], [3.240041, 2.9455, 6.118012], [0.0, 0.0, 0.0], [2.9455, 2.9455, 0.0], [0.0, 0.0, 4.078675], [2.9455, 2.9455, 4.078675], [2.9455, 0.0, 2.039337], [0.0, 2.9455, 2.039337], [2.9455, 0.0, 6.118012], [0.0, 2.9455, 6.118012]]}, "structure_after_relaxing_A": {"symbols": ["O", "O", "O", "O", "O", "O", "O", "O", "O", "O", "O", "O", "Hf", "Hf", "Hf", "Hf", "Pb", "Pb", "Pb", "Pb"], "cell": [[5.891, 0.0, 0.0], [0.0, 5.891, 0.0], [0.0, 0.0, 8.123221]], "positions": [[1.422594, 1.522059, 7.791254], [4.368094, 1.423441, 0.331967], [1.522906, 4.467559, 7.791254], [4.468406, 4.368941, 0.331967], [0.40654, -0.001935, 2.030805], [2.53896, 2.943565, 2.030805], [1.422594, 1.522059, 4.393578], [4.368094, 1.423441, 3.729643], [1.522906, 4.467559, 4.393578], [4.468406, 4.368941, 3.729643], [5.48446, 0.001935, 6.092416], [3.35204, 2.947435, 6.092416], [0.0, 0.0, 0.0], [2.9455, 2.9455, 0.0], [0.0, 0.0, 4.061611], [2.9455, 2.9455, 4.061611], [3.047475, 0.009424, 2.030805], [-0.101975, 2.954924, 2.030805], [2.843525, -0.009424, 6.092416], [0.101975, 2.936076, 6.092416]]}}, {"material": "BaHf₀.₇₅Sn₀.₂₅O₃", "is_an_ordered_model_of_an_alloy": true, "strains_along_the_cell_vectors_in_the_plane_percent": [0.0, 0.0], "principal_strains_in_the_plane_percent": [0.0, 0.0], "strain_along_the_growth_percent": -0.02, "mean_bonds_A": {"Hf–O": 2.084, "Sn–O": 2.077}, "mean_B_O_B_angles_degrees": {"in the plane": 179.9, "across the plane": 180.0}, "electronic_permittivity_r2scan": 4.27, "share_of_exact_exchange": 0.234, "orbitals_of_the_edges_r2scan": {"valence": {"O 2p": 1.0}, "conduction": {"Hf 5d": 0.996}}, "gap_eV": {"r²SCAN": 4.398, "HSE06": 5.41, "dielectric-dependent hybrid": 6.015, "that hybrid with spin–orbit coupling": 5.987}, "structure_before_relaxing_A": {"symbols": ["O", "O", "O", "O", "O", "O", "O", "O", "O", "O", "O", "O", "Hf", "Hf", "Hf", "Sn", "Ba", "Ba", "Ba", "Ba"], "cell": [[5.891, 0.0, 0.0], [0.0, 5.891, 0.0], [0.0, 0.0, 8.331]], "positions": [[1.325475, 1.620025, -0.208278], [4.270975, 1.325475, 0.208278], [1.620025, 4.565525, -0.208278], [4.565525, 4.270975, 0.208278], [0.294545, 0.0, 2.08275], [2.650955, 2.9455, 2.08275], [1.325475, 1.620025, 4.373778], [4.270975, 1.325475, 3.957222], [1.620025, 4.565525, 4.373778], [4.565525, 4.270975, 3.957222], [-0.294545, 0.0, 6.24825], [3.240045, 2.9455, 6.24825], [0.0, 0.0, 0.0], [2.9455, 2.9455, 0.0], [0.0, 0.0, 4.1655], [2.9455, 2.9455, 4.1655], [2.9455, 0.0, 2.08275], [0.0, 2.9455, 2.08275], [2.9455, 0.0, 6.24825], [0.0, 2.9455, 6.24825]]}, "structure_after_relaxing_A": {"symbols": ["O", "O", "O", "O", "O", "O", "O", "O", "O", "O", "O", "O", "Hf", "Hf", "Hf", "Sn", "Ba", "Ba", "Ba", "Ba"], "cell": [[5.891, 0.0, 0.0], [0.0, 5.891, 0.0], [2.2e-05, 2.1e-05, 8.328942]], "positions": [[1.473901, 1.472417, 8.328313], [4.41856, 1.47384, 0.000759], [1.472462, 4.417181, 8.328183], [4.417122, 4.418604, 0.000629], [0.000835, -9.7e-05, 2.084937], [2.944625, 2.94573, 2.089115], [1.476079, 1.475813, 4.165107], [4.415243, 1.476116, 4.163724], [1.475779, 4.414905, 4.165218], [4.414943, 4.415208, 4.163836], [5.890187, 0.000118, 6.244005], [2.946397, 2.945291, 6.239827], [0.0, 0.0, 0.0], [2.9455, 2.9455, 0.0], [1.1e-05, 1.1e-05, 4.164471], [2.945511, 2.945511, 4.164471], [2.945509, -6.5e-05, 2.089425], [-4.3e-05, 2.945322, 2.089396], [2.945513, 8.6e-05, 6.239517], [6.5e-05, 2.945699, 6.239547]]}}], "superlattice": {"thicknesses_A": {"BaHf₀.₇₅Sn₀.₂₅O₃": 22.9, "PbHfO₃": 26.4}, "atoms_held": [1, 3, 6, 8, 11, 14, 17, 20, 23, 26, 29, 31, 34, 36, 39, 42, 45, 48, 51, 53, 56, 59, 63, 66, 70, 73, 76, 79, 82, 85, 89, 92, 95, 98, 102, 105, 108, 111, 115, 118], "structure_before_relaxing_A": {"symbols": ["O", "O", "O", "O", "O", "O", "O", "O", "O", "O", "O", "O", "O", "O", "O", "O", "O", "O", "O", "O", "O", "O", "O", "O", "O", "O", "O", "O", "O", "O", "O", "O", "O", "Hf", "Hf", "Hf", "Hf", "Hf", "Hf", "Hf", "Hf", "Sn", "Sn", "Sn", "Ba", "Ba", "Ba", "Ba", "Ba", "Ba", "Ba", "Ba", "Ba", "Ba", "Ba", "O", "O", "O", "O", "O", "O", "O", "O", "O", "O", "O", "O", "O", "O", "O", "O", "O", "O", "O", "O", "O", "O", "O", "O", "O", "O", "O", "O", "O", "O", "O", "O", "O", "O", "O", "O", "O", "O", "O", "Hf", "Hf", "Hf", "Hf", "Hf", "Hf", "Hf", "Hf", "Hf", "Hf", "Hf", "Hf", "Hf", "Pb", "Pb", "Pb", "Pb", "Pb", "Pb", "Pb", "Pb", "Pb", "Pb", "Pb", "Pb", "Pb"], "cell": [[5.891, 0.0, 0.0], [0.0, 5.891, 0.0], [6e-05, 5.8e-05, 49.305059]], "positions": [[1.473939, 1.472454, 49.30443], [1.473901, 1.472417, 8.328313], [1.473923, 1.472438, 16.657255], [4.418582, 1.473861, 8.329701], [4.418604, 1.473882, 16.658643], [1.4725, 4.417218, 49.3043], [1.472462, 4.417181, 8.328183], [1.472484, 4.417202, 16.657125], [4.417144, 4.418625, 8.329571], [4.417166, 4.418646, 16.658513], [0.000835, 5.890903, 2.084937], [0.000857, 5.890924, 10.413879], [0.000879, 5.890945, 18.742821], [2.944625, 2.94573, 2.089115], [2.944647, 2.945751, 10.418057], [2.944669, 2.945772, 18.746999], [1.476079, 1.475813, 4.165107], [1.476101, 1.475834, 12.494049], [1.476123, 1.475855, 20.822991], [4.415243, 1.476116, 4.163724], [4.415265, 1.476137, 12.492666], [4.415287, 1.476158, 20.821608], [1.475779, 4.414905, 4.165218], [1.475801, 4.414926, 12.49416], [1.475823, 4.414947, 20.823102], [4.414943, 4.415208, 4.163836], [4.414965, 4.415229, 12.492778], [4.414987, 4.41525, 20.82172], [5.890187, 0.000118, 6.244005], [5.890209, 0.000139, 14.572947], [2.946397, 2.945291, 6.239827], [2.946419, 2.945312, 14.568769], [2.946441, 2.945333, 22.897711], [-0.0, -0.0, -0.0], [2.2e-05, 2.1e-05, 8.328942], [4.4e-05, 4.2e-05, 16.657884], [2.945522, 2.945521, 8.328942], [2.945544, 2.945542, 16.657884], [1.1e-05, 1.1e-05, 4.164471], [3.3e-05, 3.2e-05, 12.493413], [5.5e-05, 5.3e-05, 20.822355], [2.945511, 2.945511, 4.164471], [2.945533, 2.945532, 12.493413], [2.945555, 2.945553, 20.822355], [2.945509, 5.890935, 2.089425], [2.945531, 5.890956, 10.418367], [2.945553, 5.890977, 18.747309], [5.890957, 2.945322, 2.089396], [5.890979, 2.945343, 10.418338], [5.891001, 2.945364, 18.74728], [2.945513, 8.6e-05, 6.239517], [2.945535, 0.000107, 14.568459], [6.5e-05, 2.945699, 6.239547], [8.7e-05, 2.94572, 14.568489], [0.000109, 2.945741, 22.897431], [1.422654, 1.522117, 24.603429], [1.422655, 1.522117, 32.72665], [1.422654, 1.522117, 40.849871], [4.368155, 1.423499, 25.267363], [4.368155, 1.423499, 33.390584], [4.368155, 1.423499, 41.513805], [4.368094, 1.423441, 0.331967], [1.522966, 4.467617, 24.603429], [1.522966, 4.467617, 32.72665], [1.522966, 4.467617, 40.849871], [4.468467, 4.368999, 25.267363], [4.468466, 4.368999, 33.390584], [4.468467, 4.368999, 41.513805], [4.468406, 4.368941, 0.331967], [0.4066, 5.889123, 26.966201], [0.4066, 5.889123, 35.089422], [0.4066, 5.889123, 43.212643], [2.53902, 2.943623, 26.966201], [2.53902, 2.943623, 35.089422], [2.53902, 2.943623, 43.212643], [1.422654, 1.522117, 29.328974], [1.422655, 1.522117, 37.452195], [1.422654, 1.522117, 45.575416], [4.368155, 1.423499, 28.665039], [4.368155, 1.423499, 36.78826], [4.368155, 1.423499, 44.911481], [1.522966, 4.467617, 29.328974], [1.522966, 4.467617, 37.452195], [1.522966, 4.467617, 45.575416], [4.468467, 4.368999, 28.665039], [4.468466, 4.368999, 36.78826], [4.468466, 4.368999, 44.911481], [5.48452, 0.001993, 22.904591], [5.484521, 0.001993, 31.027812], [5.484521, 0.001993, 39.151033], [5.48452, 0.001993, 47.274254], [3.352101, 2.947493, 31.027812], [3.352101, 2.947493, 39.151033], [3.352101, 2.947493, 47.274254], [6e-05, 5.8e-05, 24.935396], [6e-05, 5.8e-05, 33.058617], [6e-05, 5.8e-05, 41.181838], [2.94556, 2.945558, 24.935396], [2.94556, 2.945558, 33.058617], [2.94556, 2.945558, 41.181838], [2.9455, 2.9455, -0.0], [6e-05, 5.8e-05, 28.997007], [6e-05, 5.8e-05, 37.120228], [6e-05, 5.8e-05, 45.243449], [2.94556, 2.945558, 28.997007], [2.94556, 2.945558, 37.120228], [2.94556, 2.945558, 45.243449], [3.047536, 0.009482, 26.966201], [3.047536, 0.009482, 35.089422], [3.047536, 0.009482, 43.212643], [5.789086, 2.954982, 26.966201], [5.789086, 2.954982, 35.089422], [5.789086, 2.954982, 43.212643], [2.843586, 5.881634, 22.904591], [2.843586, 5.881634, 31.027812], [2.843586, 5.881634, 39.151033], [2.843586, 5.881634, 47.274254], [0.102035, 2.936134, 31.027812], [0.102035, 2.936134, 39.151033], [0.102035, 2.936134, 47.274254]]}, "structure_after_relaxing_A": {"symbols": ["O", "O", "O", "O", "O", "O", "O", "O", "O", "O", "O", "O", "O", "O", "O", "O", "O", "O", "O", "O", "O", "O", "O", "O", "O", "O", "O", "O", "O", "O", "O", "O", "O", "Hf", "Hf", "Hf", "Hf", "Hf", "Hf", "Hf", "Hf", "Sn", "Sn", "Sn", "Ba", "Ba", "Ba", "Ba", "Ba", "Ba", "Ba", "Ba", "Ba", "Ba", "Ba", "O", "O", "O", "O", "O", "O", "O", "O", "O", "O", "O", "O", "O", "O", "O", "O", "O", "O", "O", "O", "O", "O", "O", "O", "O", "O", "O", "O", "O", "O", "O", "O", "O", "O", "O", "O", "O", "O", "O", "Hf", "Hf", "Hf", "Hf", "Hf", "Hf", "Hf", "Hf", "Hf", "Hf", "Hf", "Hf", "Hf", "Pb", "Pb", "Pb", "Pb", "Pb", "Pb", "Pb", "Pb", "Pb", "Pb", "Pb", "Pb", "Pb"], "cell": [[5.891, 0.0, 0.0], [0.0, 5.891, 0.0], [6e-05, 5.8e-05, 49.305059]], "positions": [[1.436873, 1.523898, 49.319191], [1.473901, 1.472417, 8.328313], [1.47766, 1.468628, 16.631897], [4.418582, 1.473861, 8.329701], [4.424427, 1.478462, 16.669918], [1.598346, 4.526323, 49.296845], [1.472462, 4.417181, 8.328183], [1.47002, 4.414482, 16.635048], [4.417144, 4.418625, 8.329571], [4.414442, 4.422199, 16.664533], [0.062153, 5.877273, 2.112531], [0.000857, 5.890924, 10.413879], [0.056534, 5.886467, 18.730618], [2.894092, 2.968744, 2.124511], [2.944647, 2.945751, 10.418057], [2.899265, 2.945179, 18.730647], [1.486749, 1.46662, 4.205638], [1.476101, 1.475834, 12.494049], [1.453996, 1.508271, 20.826841], [4.425216, 1.48867, 4.159292], [4.415265, 1.476137, 12.492666], [4.433964, 1.493607, 20.75084], [1.465743, 4.408808, 4.218702], [1.475801, 4.414926, 12.49416], [1.526389, 4.458463, 20.863387], [4.405762, 4.427149, 4.173278], [4.414965, 4.415229, 12.492778], [4.453009, 4.389543, 20.712743], [5.876812, 0.005776, 6.256379], [5.890209, 0.000139, 14.572947], [2.961081, 2.942529, 6.25194], [2.946419, 2.945312, 14.568769], [3.037231, 3.10496, 22.847941], [-0.042351, 0.041347, 0.04894], [2.2e-05, 2.1e-05, 8.328942], [0.001577, 0.000132, 16.648342], [2.945522, 2.945521, 8.328942], [2.94181, 2.945202, 16.648497], [0.002879, 0.002511, 4.186233], [3.3e-05, 3.2e-05, 12.493413], [-0.048244, 0.01136, 20.79441], [2.941916, 2.947873, 4.187758], [2.945533, 2.945532, 12.493413], [2.953019, 2.92905, 20.793557], [2.931562, 5.883702, 2.118825], [2.945531, 5.890956, 10.418367], [2.926762, 5.888226, 18.74259], [5.883586, 2.956775, 2.124474], [5.890979, 2.945343, 10.418338], [5.893325, 2.947858, 18.719231], [2.946804, 0.000992, 6.250384], [2.945535, 0.000107, 14.568459], [-0.001002, 2.946564, 6.251128], [8.7e-05, 2.94572, 14.568489], [-0.034852, 2.932184, 22.841844], [1.390839, 1.567105, 24.814296], [1.422655, 1.522117, 32.72665], [1.427485, 1.53624, 40.888779], [4.380651, 1.417083, 25.006384], [4.368155, 1.423499, 33.390584], [4.399959, 1.440017, 41.458398], [4.38341, 1.438417, 0.135713], [1.684993, 4.591218, 24.772902], [1.522966, 4.467617, 32.72665], [1.60092, 4.523636, 40.878114], [4.594793, 4.274885, 25.085722], [4.468466, 4.368999, 33.390584], [4.554662, 4.31009, 41.435517], [4.546222, 4.320582, 0.124914], [0.369027, 5.69815, 26.96694], [0.4066, 5.889123, 35.089422], [0.373429, 5.748868, 43.209842], [2.728836, 3.150195, 26.959201], [2.53902, 2.943623, 35.089422], [2.73123, 3.141858, 43.21708], [1.451375, 1.505522, 29.247231], [1.422655, 1.522117, 37.452195], [1.376016, 1.567854, 45.418534], [4.401326, 1.436927, 28.749832], [4.368155, 1.423499, 36.78826], [4.326719, 1.372964, 45.090289], [1.601682, 4.507213, 29.282795], [1.522966, 4.467617, 37.452195], [1.732105, 4.625818, 45.378403], [4.573837, 4.292622, 28.742554], [4.468466, 4.368999, 36.78826], [4.651202, 4.22537, 45.099667], [5.95308, -0.055529, 22.871748], [5.547842, -0.159649, 31.022098], [5.484521, 0.001993, 39.151033], [5.910631, -0.203885, 47.280803], [3.368728, 3.026979, 31.032879], [3.352101, 2.947493, 39.151033], [3.205029, 3.119575, 47.295247], [-0.032793, 0.02403, 24.935288], [6e-05, 5.8e-05, 33.058617], [-0.041462, 0.018918, 41.162312], [2.920403, 2.865903, 24.917994], [2.94556, 2.945558, 33.058617], [2.963717, 2.907124, 41.153402], [2.928294, 2.926073, 0.051099], [-0.044028, 0.051932, 29.00423], [6e-05, 5.8e-05, 37.120228], [-0.040394, 0.055156, 45.22234], [2.955306, 2.894677, 29.023292], [2.94556, 2.945558, 37.120228], [2.885089, 2.870642, 45.252246], [2.772746, -0.285238, 26.883877], [3.047536, 0.009482, 35.089422], [2.77626, -0.272967, 43.280463], [5.725158, 3.116672, 26.975688], [5.789086, 2.954982, 35.089422], [5.69041, 3.059105, 43.200132], [2.654564, 5.643347, 22.831864], [2.779663, 5.831535, 31.016839], [2.843586, 5.881634, 39.151033], [2.621861, 5.713531, 47.311451], [0.013149, 3.133209, 30.980728], [0.102035, 2.936134, 39.151033], [-0.26887, 3.203475, 47.308386]]}}, "run_times": ["r²SCAN relaxation of a strained layer in the DFT code, 4 runs (20 atoms): 70 to 78 s each on 16 vCPUs (AMD EPYC, Intel Xeon).", "r²SCAN bands and permittivity of a strained layer in the DFT code, 2 runs (20 atoms): 142 to 178 s each on 16 vCPUs (AMD EPYC, Intel Xeon).", "r²SCAN, HSE06, dielectric-dependent hybrid and spin–orbit levels of a strained layer in the DFT code, 2 runs (20 atoms): 278 to 427 s each on 16 vCPUs (AMD EPYC, Intel Xeon).", "r²SCAN relaxation of the superlattice (120 atoms): 728 s on 16 vCPUs (Intel Xeon)."]}